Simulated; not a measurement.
{"material": "amorphous Ti₅₀Zr₃₆Si₁₄ oxide", "nominal_atomic_percent": {"O": 66.67, "Si": 4.67, "Ti": 16.67, "Zr": 12.0}, "how_its_cells_were_made": "The learned potential PET-MAD-S 1.6 cooled 6 melts of about 100 atoms (starting temperature 3500 to 4000 K) at 77 to 87 K/ps, with its pressure corrected to DFT's, to 45% of their starting temperature, and then to 300 K in a few ps. VASP, in r²SCAN+rVV10 without spin, then relaxed each glass's atoms and volume at 0 K. Springs kept the hot anions from pairing. So fast a quench leaves more disorder than a real glass has, and the composition may really crystallise or unmix.", "cell": "Number 6 of 6. One cell's values scatter about the glass's.", "atoms_in_the_cell": {"O": 66, "Si": 4, "Ti": 17, "Zr": 12}, "structure": {"method": "A learned potential's quench, last relaxed in r²SCAN+rVV10 by our DFT code.", "cubic_cell_side_angstrom": 10.484, "positions_angstrom": {"O": [[6.45, 8.37, 8.0], [4.65, 10.25, 10.04], [8.3, 7.93, 1.15], [0.6, 7.53, 3.67], [0.79, 2.58, 8.74], [10.31, 4.42, 10.1], [1.23, 9.85, 4.76], [9.25, 9.44, 3.59], [7.88, 0.81, 2.04], [5.12, 9.64, 6.07], [9.92, 3.85, 6.8], [3.46, 3.29, 0.08], [4.58, 5.72, 6.52], [5.46, 6.34, 3.69], [9.83, 8.42, 5.93], [0.33, 6.43, 7.92], [9.8, 1.31, 5.36], [1.54, 2.15, 6.43], [5.38, 3.61, 7.69], [7.9, 6.45, 7.25], [8.78, 1.85, 8.68], [2.95, 10.0, 7.34], [7.72, 4.25, 8.1], [0.19, 0.25, 7.86], [5.26, 1.59, 1.76], [3.22, 7.73, 1.13], [0.98, 2.62, 0.76], [3.93, 8.4, 4.2], [6.43, 2.52, 10.2], [5.9, 9.12, 2.24], [2.32, 5.86, 3.24], [3.7, 3.83, 4.73], [10.02, 0.55, 0.03], [5.6, 2.07, 5.15], [5.27, 7.98, 10.28], [5.79, 1.0, 8.04], [5.81, 5.9, 9.14], [2.57, 7.69, 6.05], [7.79, 9.85, 10.07], [7.08, 4.52, 5.51], [0.64, 9.26, 1.62], [7.6, 2.17, 6.45], [5.0, 5.52, 1.25], [2.74, 4.89, 8.46], [0.44, 7.41, 10.38], [3.2, 10.26, 1.91], [10.36, 5.55, 2.13], [7.5, 5.49, 1.98], [2.33, 0.67, 9.92], [3.42, 2.12, 8.1], [10.4, 1.08, 2.86], [9.15, 8.33, 8.63], [5.84, 3.72, 2.9], [7.87, 2.57, 3.8], [3.32, 7.49, 8.58], [7.3, 7.8, 5.21], [3.3, 0.83, 4.79], [8.01, 10.17, 7.16], [2.05, 5.27, 5.97], [8.56, 3.27, 0.95], [2.13, 5.53, 0.46], [9.6, 5.76, 4.93], [0.62, 3.56, 4.13], [2.4, 2.04, 2.75], [8.68, 6.18, 9.81], [7.12, 0.02, 4.6]], "Si": [[9.98, 7.0, 9.18], [5.97, 5.33, 2.51], [10.47, 8.77, 4.49], [6.98, 2.95, 5.12]], "Ti": [[0.6, 5.27, 3.92], [6.99, 2.69, 8.36], [9.01, 5.13, 0.98], [3.05, 9.57, 5.45], [8.16, 8.27, 6.68], [4.43, 9.21, 1.18], [10.17, 2.15, 7.08], [9.04, 10.38, 8.8], [1.82, 3.98, 10.08], [1.95, 0.91, 8.19], [8.79, 0.87, 3.87], [8.73, 5.11, 6.29], [2.11, 6.48, 7.42], [6.43, 0.51, 6.36], [6.14, 5.36, 7.52], [9.93, 2.58, 10.23], [6.92, 2.34, 1.72]], "Zr": [[4.63, 9.07, 8.35], [1.33, 7.24, 1.69], [3.59, 6.29, 4.71], [1.48, 0.66, 1.34], [7.24, 7.77, 9.9], [9.07, 9.67, 1.4], [1.26, 1.62, 4.42], [3.41, 3.73, 6.78], [3.98, 6.23, 10.25], [5.97, 8.76, 4.16], [4.23, 2.31, 3.49], [4.52, 1.79, 9.85]]}}, "density": {"method": "The volume that VASP's r²SCAN+rVV10 gave after the learned potential's quench.", "known_error": "It was 4% from the measured density (root mean square) in 45 oxide glasses and dense films.", "g_per_cm3": 4.43}, "thermal_conductivity": {"method": "Calculated by the harmonic theory of Allen and Feldman, in r²SCAN+rVV10 without spin, by our plane-wave PAW DFT code. That relaxed the cell's atoms again at its volume, to 0.003 eV/Å, and found its force constants by perturbation theory, at 500 eV and Γ. They were interpolated to 4×4×4 wavevectors, with the long-ranged forces of the Born charges. A mode's diffusivity sums its couplings to the others by the heat flux, and we gave that sum's delta function a Gaussian's standard deviation of 1.2 meV, which is four spacings of the lower half of the modes. The modes have Bose–Einstein statistics, and the structure is frozen at every temperature. Anharmonicity, the long free paths of sound waves, any electrons' heat and a film's interfaces are left out.", "known_error": "It usually reads low, and it failed its check on films. For about 55 bulk oxide glasses at room temperature, it gave a median 0.8 of the measured value, and 0.65 to 1.1 for eight in ten. About a quarter of those were measured as diffusivities, which we multiplied by our own heat capacities. For 19 oxide and nitride films the median was 0.8 too, but that range was 0.5 to 1.6, and it predicted the changes between one laboratory's films no better than assuming none. In–Zn and In–Ga–Zn oxides read 0.45 to 0.75, and no oxide of Hf or Zr could be checked. Other temperatures are nearly unchecked, and the cold values can be much lower still, as Si₃N₄'s was at 100 K.", "at_300_k_w_per_m_k": 1.07, "along_x_y_and_z_at_300_k_w_per_m_k": [1.12, 1.07, 1.02], "by_temperature_w_per_m_k": {"100 K": 0.477, "150 K": 0.701, "200 K": 0.865, "250 K": 0.984, "300 K": 1.07, "400 K": 1.18, "500 K": 1.24, "600 K": 1.28}}, "dielectric_response": {"method": "Perturbation theory in r²SCAN+rVV10 by our DFT code, on a shifted 2×2×2 mesh, with the ions' part from the harmonic modes at Γ. One soft mode can dominate that part in a cell.", "known_error": "These weren't themselves checked against measurements. In 356 oxide cells both constants were a median 2% above those of a method in VASP, whose static constant erred by about 25% against measured oxides. That one was 1.6 to 1.8 times too high for five of nine films with much La or Zr, and only 0.4 to 0.6 of the four highest measured constants, those of Nb₂O₅, SrTa₂O₆, LaLuO₃ and a bismuth borate.", "electronic_dielectric_constant": 4.92, "static_dielectric_constant": 27.7, "mean_born_charges_e": {"O": -2.52, "Si": 3.94, "Ti": 5.07, "Zr": 5.35}}, "run_times": ["r²SCAN+rVV10 relaxation, perturbation theory with a field and Allen–Feldman sums in our DFT code (99 atoms): 480 s on 16 vCPUs (AMD EPYC)."]}